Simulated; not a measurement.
{"formula": "ZnHfN2", "space_group": "P3m1", "property": "band gap under pressure", "method": {"name": "r²SCAN, from cells of slightly less and more volume with the shape and atoms relaxed, at 0 K", "program": "dft", "known_error": "In our tests of r²SCAN on nine mostly stiff crystals without moments, the gap's dE/d ln V was on average 1.0 eV from the measured one and its dE/dP 7 meV per GPa, though a soft crystal's error per GPa can be many times that."}, "notes": ["The slopes leave out spin–orbit coupling, which can change them.", "The remaining notes are on the crystal's structure and ground state.", "The gap in r²SCAN is typically 20 to 30% too narrow, by our tests."], "caution": "Some of these results are doubtful; see the notes after them.", "structure": {"cell": {"a": 3.246, "c": 5.281}, "sites": [["Zn", "1a", 0, 0, 0], ["Hf", "1b", "1/3", "2/3", 0.4493], ["N", "1a", 0, 0, 0.6345], ["N", "1c", "2/3", "1/3", 0.1946]], "relaxed_in": "r²SCAN", "starting_structure": "a calculated one from the Materials Project"}, "values": {"gap_slope_with_pressure_meV_per_GPa": 1.5, "gap_slope_with_log_volume_eV": -0.3, "least_direct_gap_slope_with_log_volume_eV": -6.56, "hydrostatic_bulk_modulus_GPa": 200}, "ground_state": {"method": "r²SCAN", "program": "dft", "energy_above_hull_meV_per_atom": 0, "band_gap_eV": 2.64, "band_gap_with_spin_orbit_eV": 2.6, "magnetic_order": "none"}, "notes_on_the_results": {"notes": ["With 2% less and more volume (steps of 0.02 in ln V), and the shape and atoms relaxed, the pressure changes by +4.18 and −3.84 GPa, which is a bulk modulus of 200 GPa. Each 1% of volume changes a by 0.32% and c by 0.36%.", "The r²SCAN gap changes by +4 meV when squeezed and by −8 meV when stretched, so dE/d ln V is −0.30 eV and dE/dP is 1.5 meV per GPa. The two sides differ, so that slope is rough.", "The least direct gap changes by +132 meV when squeezed and by −131 meV when stretched, so its dE/d ln V is −6.56 eV and its dE/dP is 32.7 meV per GPa.", "A slope of under 1 eV in the volume is within the method's error, so even its sign is unsure.", "The remaining notes are on the crystal's structure and ground state.", "Learned potentials relaxed some other structures of this formula and put them higher, and DFT didn't calculate them, so one may still be lower."]}, "run_times": {"this_property": ["r²SCAN relaxation in a fixed cell, 5 runs (4 atoms, 972 k-points): from 7 s (1 step) to 44 s (5 steps) on 4 vCPUs (AMD EPYC), summing to 98 s.", "r²SCAN single point with band energies, 3 runs (4 atoms, 240 k-points): from 3 s (bands at 70 k-points) to 6 s (bands at 72 k-points) on 4 vCPUs, summing to 12 s.", "Together these used 7.3 vCPU-minutes."]}}